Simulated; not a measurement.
{"material": "amorphous Lu₂Zr₂O₇ on GaN", "family": "amorphous insulators on GaN and silicon carbide", "design": {"channel": "GaN", "host": "Lu", "guest": "Zr", "share": 0.5, "nitrogen": 0}, "what": "one cell of amorphous Lu₂Zr₂O₇", "formula": "Lu18Zr18O63", "method": "Quenched from the melt with the learned potential PET-MAD, which also gave the vibrations, and relaxed with its cell in r²SCAN (our DFT code). The gap with vibrations is from one snapshot, so its difference from the gap at rest is noisy. A gap is at Γ. It passes over one filled level for every 20 anions, and up to as many empty ones that are spread over fewer than ten atoms. The optical permittivity is from r²SCAN in VASP.", "check_against_measurements": {"summary": "Barriers for holes were compared with 18 photoemission values from three groups, mostly of simple oxides on GaN. A change of insulator within one group's values was 0.63 eV off, against 1.03 eV for predicting no change, but among the metal oxides alone it was hardly better than predicting no change. Barriers for electrons failed the same check (1.6 eV off, no better than no change), and oxynitrides, the interface's own dipole and the other properties are unchecked.", "properties": {"barrier for holes": {"bar": "missed, with an error in a change of 0.63 eV, where 0.5 was allowed and predicting no change gives 1.03", "least_change_taken_as_resolved": "0.65 eV"}}, "failed": {"barrier for electrons": "an error in a change of 1.63 eV, against a bar of 0.50 and 1.60 for predicting no change"}}, "known_limit": "Against 12 measured cases on GaN and SiC, ten of this method's conduction edges were within about 0.8 eV, as often high as low. MgO's was about 3 eV too low, and that of an oxide of Al and Ti 1.5 eV too high. So a change in the barrier for electrons between insulators was no better than predicting none.", "caveats": ["By our own rule, a cell is partly crystallised if its cations' strongest Bragg peak is over half a perfect crystal's. Glassy ones have 0.15 to 0.4 of it, and some lie between.", "The hybrid's gaps of these glasses can miss those of real films by about 2 eV either way. Silica's is 9.9 eV against a measured 8.9 (Afanas'ev and Stesmans, 2000), and MgO's barriers on GaN are 2.3 eV for holes and 0.1 for electrons, against a measured 1.2 and 2.8 (Supardan and colleagues, 2019)."], "quench_ps": 14.4, "partly_crystallised": false, "density_g_cm3": 7.43, "optical_permittivity_zz": 4.178, "gap_ev": {"r2scan": 4.242, "hse06": 5.466, "dielectric_dependent_pbe0": 6.126, "dielectric_dependent_pbe0_with_vibrations": 5.881}, "cations": {"Lu": {"anions_around": 6.722, "median_bond_angstrom": 2.241}, "Zr": {"anions_around": 6.611, "median_bond_angstrom": 2.134}}, "largest_force_left_ev_angstrom": 0.043, "structure_from_learned_potential": {"lattice_angstrom": [[10.899, 0.0, 0.0], [0.0, 10.899, 0.0], [0.0, 0.0, 10.899]], "sites_fractional": [["O", 0.9362, 0.5307, 0.7365], ["Zr", 0.9711, 0.1653, 0.8223], ["O", 0.7776, 0.6786, 0.872], ["O", 0.65, 0.6671, 0.1017], ["Zr", 0.5177, 0.2674, 0.44], ["Zr", 0.8994, 0.858, 0.8011], ["O", 0.1474, 0.2024, 0.2584], ["Zr", 0.6795, 0.7894, 0.4217], ["O", 0.367, 0.1081, 0.1883], ["O", 0.6326, 0.6951, 0.587], ["Lu", 0.7053, 0.3233, 0.77], ["O", 0.1302, 0.9673, 0.2263], ["O", 0.9832, 0.7737, 0.9537], ["O", 0.7671, 0.4461, 0.6007], ["O", 0.5277, 0.7048, 0.3512], ["Lu", 0.7461, 0.0567, 0.2583], ["Lu", 0.4877, 0.8325, 0.6561], ["Lu", 0.9607, 0.3656, 0.5954], ["O", 0.8527, 0.2207, 0.6843], ["Lu", 0.2525, 0.5564, 0.098], ["O", 0.8293, 0.9649, 0.4249], ["O", 0.3682, 0.1287, 0.9471], ["Zr", 0.6649, 0.0356, 0.9209], ["Lu", 0.2651, 0.3576, 0.3197], ["O", 0.7944, 0.6495, 0.3634], ["O", 0.1142, 0.5349, 0.9494], ["O", 0.1119, 0.7804, 0.72], ["O", 0.8838, 0.181, 0.186], ["O", 0.6876, 0.8683, 0.2368], ["Zr", 0.751, 0.6092, 0.6956], ["Zr", 0.7642, 0.3029, 0.0776], ["O", 0.6458, 0.148, 0.3919], ["Lu", 0.9976, 0.6163, 0.2817], ["O", 0.8179, 0.4114, 0.931], ["O", 0.3524, 0.8629, 0.2717], ["O", 0.4578, 0.3193, 0.2641], ["O", 0.3498, 0.1672, 0.4431], ["O", 0.6002, 0.4367, 0.4122], ["O", 0.8272, 0.4067, 0.2309], ["Zr", 0.2806, 0.0209, 0.3368], ["Zr", 0.1122, 0.8347, 0.0847], ["Lu", 0.4456, 0.1628, 0.7641], ["Lu", 0.0088, 0.907, 0.3723], ["O", 0.5307, 0.9317, 0.026], ["O", 0.5834, 0.223, 0.8909], ["O", 0.2601, 0.7562, 0.9779], ["Zr", 0.4669, 0.2376, 0.084], ["O", 0.5849, 0.2251, 0.6252], ["Lu", 0.5216, 0.5161, 0.2421], ["Zr", 0.2707, 0.6851, 0.8008], ["O", 0.3669, 0.6743, 0.6096], ["O", 0.3146, 0.8756, 0.7587], ["O", 0.5231, 0.9882, 0.7965], ["O", 0.021, 0.9993, 0.7603], ["O", 0.795, 0.9164, 0.9809], ["O", 0.1159, 0.3194, 0.464], ["O", 0.2718, 0.0961, 0.6828], ["Zr", 0.9343, 0.5615, 0.9296], ["Lu", 0.7316, 0.0736, 0.5672], ["O", 0.8737, 0.7548, 0.6485], ["O", 0.1017, 0.7437, 0.4384], ["O", 0.432, 0.6247, 0.1011], ["Lu", 0.2032, 0.3844, 0.8594], ["O", 0.9436, 0.817, 0.2074], ["O", 0.4722, 0.7404, 0.8417], ["O", 0.365, 0.3834, 0.5076], ["O", 0.1569, 0.6948, 0.1939], ["Lu", 0.5087, 0.7998, 0.1711], ["Zr", 0.8024, 0.7651, 0.0924], ["O", 0.3297, 0.5406, 0.2988], ["O", 0.3602, 0.5271, 0.8692], ["O", 0.6451, 0.1491, 0.109], ["O", 0.1248, 0.0275, 0.476], ["O", 0.3398, 0.3225, 0.7313], ["Zr", 0.2382, 0.2516, 0.5837], ["O", 0.9654, 0.5186, 0.4614], ["Lu", 0.1979, 0.148, 0.0762], ["O", 0.3034, 0.3451, 0.0632], ["Zr", 0.1868, 0.9408, 0.6337], ["O", 0.6009, 0.4976, 0.7677], ["O", 0.7659, 0.985, 0.7557], ["O", 0.0946, 0.445, 0.2346], ["O", 0.3239, 0.8974, 0.5098], ["O", 0.6063, 0.927, 0.5264], ["Zr", 0.7813, 0.4642, 0.4091], ["Lu", 0.4189, 0.4931, 0.665], ["Zr", 0.9902, 0.296, 0.2939], ["Lu", 0.3173, 0.7177, 0.4044], ["O", 0.1946, 0.9738, 0.9895], ["Lu", 0.0472, 0.6407, 0.6029], ["O", 0.8991, 0.6034, 0.1043], ["O", 0.8694, 0.289, 0.4365], ["O", 0.081, 0.2412, 0.9489], ["O", 0.1933, 0.5346, 0.6981], ["O", 0.8148, 0.1733, 0.9279], ["Lu", 0.5467, 0.5897, 0.9422], ["O", 0.5935, 0.3959, 0.081], ["Zr", 0.3719, 0.9282, 0.9275], ["O", 0.0918, 0.279, 0.7143]]}, "structure_after_r2scan": {"lattice_angstrom": [[10.967, -0.144, 0.087], [-0.144, 11.029, -0.15], [0.087, -0.15, 10.72]], "sites_fractional": [["O", 0.9338, 0.5357, 0.733], ["Zr", 0.9662, 0.1629, 0.82], ["O", 0.7758, 0.6767, 0.8719], ["O", 0.6515, 0.6668, 0.0992], ["Zr", 0.516, 0.2649, 0.4375], ["Zr", 0.8966, 0.8592, 0.8036], ["O", 0.1439, 0.2081, 0.2515], ["Zr", 0.6806, 0.785, 0.423], ["O", 0.3665, 0.1083, 0.191], ["O", 0.6305, 0.6976, 0.5913], ["Lu", 0.7, 0.3298, 0.7666], ["O", 0.1353, 0.9662, 0.2324], ["O", 0.9796, 0.7765, 0.9576], ["O", 0.7667, 0.4459, 0.6016], ["O", 0.5279, 0.7063, 0.3531], ["Lu", 0.7486, 0.0576, 0.2555], ["Lu", 0.487, 0.8335, 0.6529], ["Lu", 0.963, 0.3669, 0.5957], ["O", 0.8487, 0.2236, 0.6852], ["Lu", 0.2516, 0.5581, 0.098], ["O", 0.8372, 0.9831, 0.4237], ["O", 0.3719, 0.1236, 0.9497], ["Zr", 0.6661, 0.0351, 0.921], ["Lu", 0.2617, 0.3624, 0.3185], ["O", 0.7935, 0.6449, 0.3699], ["O", 0.1094, 0.5309, 0.9505], ["O", 0.1122, 0.7792, 0.7268], ["O", 0.8825, 0.1834, 0.1835], ["O", 0.6937, 0.8663, 0.2389], ["Zr", 0.7492, 0.6115, 0.6926], ["Zr", 0.7648, 0.3012, 0.0769], ["O", 0.6432, 0.1478, 0.3892], ["Lu", 0.9948, 0.6156, 0.2806], ["O", 0.8218, 0.4067, 0.9272], ["O", 0.3557, 0.8598, 0.2665], ["O", 0.4526, 0.3207, 0.2648], ["O", 0.3594, 0.1554, 0.4519], ["O", 0.6001, 0.4364, 0.4122], ["O", 0.8341, 0.4082, 0.2286], ["Zr", 0.2889, 0.0162, 0.3366], ["Zr", 0.1143, 0.8324, 0.0876], ["Lu", 0.4445, 0.1636, 0.7644], ["Lu", 0.0115, 0.9141, 0.3791], ["O", 0.5314, 0.9317, 0.0282], ["O", 0.5858, 0.2244, 0.8925], ["O", 0.26, 0.7541, 0.98], ["Zr", 0.4694, 0.2381, 0.0841], ["O", 0.583, 0.2283, 0.6237], ["Lu", 0.5226, 0.517, 0.2424], ["Zr", 0.2688, 0.6845, 0.7972], ["O", 0.3646, 0.6726, 0.6081], ["O", 0.3149, 0.8741, 0.759], ["O", 0.5233, 0.9907, 0.7941], ["O", 0.0199, 0.9979, 0.7596], ["O", 0.791, 0.9145, 0.9807], ["O", 0.1153, 0.3161, 0.4636], ["O", 0.2683, 0.0943, 0.6932], ["Zr", 0.9332, 0.56, 0.9273], ["Lu", 0.7313, 0.0804, 0.5656], ["O", 0.8739, 0.7557, 0.6462], ["O", 0.101, 0.7531, 0.4442], ["O", 0.433, 0.6249, 0.1016], ["Lu", 0.2008, 0.381, 0.8597], ["O", 0.9458, 0.817, 0.2129], ["O", 0.4711, 0.7468, 0.8422], ["O", 0.359, 0.3751, 0.5037], ["O", 0.1586, 0.6958, 0.1994], ["Lu", 0.5147, 0.7989, 0.1706], ["Zr", 0.8056, 0.7663, 0.0926], ["O", 0.3304, 0.5425, 0.2998], ["O", 0.3559, 0.5312, 0.8652], ["O", 0.6433, 0.1485, 0.1102], ["O", 0.1346, 0.036, 0.4846], ["O", 0.3377, 0.3193, 0.729], ["Zr", 0.2333, 0.2382, 0.5803], ["O", 0.9677, 0.5171, 0.4584], ["Lu", 0.1997, 0.1474, 0.0714], ["O", 0.3064, 0.3427, 0.0571], ["Zr", 0.1881, 0.9382, 0.6396], ["O", 0.5963, 0.4988, 0.7639], ["O", 0.7697, 0.9866, 0.7553], ["O", 0.0971, 0.4489, 0.232], ["O", 0.3259, 0.8959, 0.5098], ["O", 0.6126, 0.9258, 0.5259], ["Zr", 0.7814, 0.4598, 0.4089], ["Lu", 0.4134, 0.4915, 0.6587], ["Zr", 0.991, 0.2992, 0.2904], ["Lu", 0.3102, 0.7198, 0.4001], ["O", 0.1954, 0.969, 0.9908], ["Lu", 0.0468, 0.6422, 0.6032], ["O", 0.8959, 0.6054, 0.1045], ["O", 0.8675, 0.2903, 0.4356], ["O", 0.0808, 0.2346, 0.9478], ["O", 0.1883, 0.5336, 0.6938], ["O", 0.816, 0.168, 0.9339], ["Lu", 0.5428, 0.5993, 0.9353], ["O", 0.5987, 0.3925, 0.0873], ["Zr", 0.3741, 0.9262, 0.93], ["O", 0.0884, 0.2764, 0.7128]]}, "run_times": ["r²SCAN and HSE06 on the channel's crystal in our DFT code (4 atoms): 11 s on 16 vCPUs (Intel Xeon).", "melt, quench and vibrations of the glass with PET-MAD, 6 runs (99 atoms): 1,345 to 3,132 s each on 4 vCPUs (AMD EPYC, Intel Xeon).", "r²SCAN relaxation of the glass in our DFT code, 6 runs (99 atoms): 239 to 642 s each on 16 vCPUs (AMD EPYC, Intel Xeon).", "levels of the glass in our DFT code, once with HSE06 and twice with dielectric-dependent PBE0, 6 runs (99 atoms): 578 to 1,385 s each on 16 vCPUs (AMD EPYC, Intel Xeon).", "melt and quench of the insulator on the channel with PET-MAD, 10 runs (287 atoms): 1,192 to 1,655 s each on 16 vCPUs (AMD EPYC).", "r²SCAN relaxation of the stack in our DFT code, 10 runs (377 atoms): 521 to 1,500 s each on 16 vCPUs (Intel Xeon)."]}